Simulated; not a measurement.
{"material": "amorphous Zr₆₃Ti₂₄Al₁₃", "nominal_atomic_percent": {"Al": 13.0, "Ti": 24.0, "Zr": 63.0}, "how_its_cells_were_made": "The learned potential PET-MAD-S 1.6 cooled 6 melts of about 100 atoms (starting temperature 2100 to 2400 K) at 24 to 230 K/ps, with its pressure corrected to DFT's, to 45% of their starting temperature, and then to 300 K in a few ps. VASP, in r²SCAN at one k-point, without spin, then relaxed each glass's atoms and volume at 0 K. So fast a quench leaves more disorder than a real glass has, and the composition may really crystallise or unmix.", "cells": 6, "density": {"method": "The volume that VASP's r²SCAN gave after the learned potential's quench.", "known_error": "Against 31 measured amorphous metals it was 3% high on average, and its root-mean-square error in a change was 9%.", "g_per_cm3": 5.76}, "resistivity": {"method": "Calculated by the Kubo–Greenwood formula, in r²SCAN without spin, by our plane-wave PAW DFT code, at 500 eV on a shifted 3×3×3 mesh. The formula's delta function is broadened to a half-width of 0.1 eV at 1/e of its height. The cells' conductivities are averaged over the axes and then over the cells. The structure is VASP's relaxed one, with no thermal motion, so the temperature enters only by the Fermi function. Spin–orbit coupling, localisation beyond the cell, and a real sample's impurities, voids and surfaces are left out.", "known_error": "It narrowly missed our bar on 93 measured amorphous metals with under 40% of Mn, Fe and Co. It was about 10% low on average, and the root-mean-square error of the logarithm was 26% (32% among films), against 53% for one constant. By a split made afterwards, the 71 that are based on transition metals give 21% against 28%, with 83% of clearly different pairs in the right order, where our bar is 85%. All ten that measure over 300 µΩ cm came out at 0.4 to 0.7 of that. Only one of the 93 held nitrogen, and none was a boride or phosphide of an early transition metal.", "numerical_tests": "In tests on other cells, a 4×4×4 mesh moved seven resistivities by −2 to +7%. In PBEsol, 200 atoms moved three glasses' by about 1%, and raised a better conductor's by 19%. Our own sum on VASP's matrix elements agreed within 3% in three cells, in r²SCAN and PBEsol.", "cautions": ["Some of these results are doubtful; see the notes after them."], "at_300_k_microohm_cm": 163.0, "its_standard_error_over_the_cells": 3.0, "by_cell_microohm_cm": {"1": 165.0, "2": 162.0, "3": 168.0, "4": 171.0, "5": 154.0, "6": 157.0}, "at_other_broadenings_microohm_cm": {"0.05 eV": 168.0, "0.2 eV": 157.0, "0.4 eV": 152.0}, "notes_on_the_results": {"cautions": ["In cell 1, the program found no broadening at which the conductivity is level at 300 K.", "Among the checked alloys that were calculated at 100 to 200 µΩ cm, one constant did as well as this method (22%), so a small difference from another such alloy may not be real."]}}, "thermal_conductivity": {"method": "The electrons' part is from the same Kubo–Greenwood sums, in r²SCAN without spin, by our plane-wave PAW DFT code. The vibrations' part is by the harmonic theory of Allen and Feldman, in r²SCAN without spin, by our plane-wave PAW DFT code. That relaxed the atoms of cells 1 and 2 again, and found the force constants by perturbation theory, at 500 eV and Γ with the levels smeared by 0.2 eV. They were interpolated to 4×4×4 wavevectors, and the theory's delta function was given a standard deviation of 0.47 to 0.51 meV. The structure is frozen at every temperature. Anharmonicity and the long free paths of sound waves are left out.", "known_error": "It failed our check on 17 totals from laboratories, with a root-mean-square error of the logarithm of 44%, against 42% for a guess from one resistivity for all. Without one paper's three Fe–Sn films, whose values are indirect, those are 27 and 39%. By a split made afterwards, the seven non-magnetic ones, all bulk glasses of Zr or Pd, give 9 and 15%, but are too few to judge by. The electrons' part has the resistivity's error. In five non-magnetic glasses the vibrations' part was 0.4 to 0.8 of what the measured total leaves after the Wiedemann–Franz law. Only room temperature was compared.", "cautions": ["Some of these results are doubtful; see the notes after them."], "total_at_300_k_w_per_m_k": 5.17, "electrons_part_at_300_k_w_per_m_k": 4.59, "their_lorenz_number_v2_per_k2": 2.49e-08, "vibrations_part_at_300_k_w_per_m_k": 0.58, "total_by_temperature_w_per_m_k": {"100 K": 1.97, "150 K": 2.79, "200 K": 3.59, "250 K": 4.38, "300 K": 5.17, "400 K": 6.75, "500 K": 8.33, "600 K": 9.92}, "notes_on_the_results": {"cautions": ["In cell 2, some interpolated modes away from Γ are imaginary, and are left out."]}}, "thermopower": {"method": "The same Kubo–Greenwood sums, in r²SCAN without spin, by our plane-wave PAW DFT code.", "known_error": "It isn't converged in the mesh or the broadening, and halving or doubling that flipped its sign in about a third of 270 alloys. In three papers' nine glasses, eight of them based on Ca or Ga, its sign was right, and its root-mean-square error was 4 µV/K, against 6 for guessing zero. It didn't follow their changes with composition.", "at_300_k_microvolt_per_k": 1.7, "its_standard_error_over_the_cells": 0.8, "at_other_broadenings_microvolt_per_k": {"0.05 eV": 1.8, "0.2 eV": 1.4}}, "density_of_states": {"method": "Our sums over the same levels, in r²SCAN without spin, by our plane-wave PAW DFT code, each broadened by exp(−x²/s²) with s = 0.15 eV, and counting both spins.", "known_error": "It wasn't checked against measurements. A measured Sommerfeld coefficient is larger than the bare one, by the electrons' coupling to vibrations and spins.", "at_the_fermi_level_per_ev_and_atom": 1.1, "bare_sommerfeld_coefficient_mj_per_k2_and_mole_of_atoms": 2.6, "by_depth_below_the_fermi_level_per_ev_and_atom": {"0.5 eV": 1.31, "1 eV": 1.3, "1.5 eV": 1.11, "2 eV": 0.93, "2.5 eV": 0.85, "3 eV": 0.49, "3.5 eV": 0.33, "4 eV": 0.22, "4.5 eV": 0.11, "5 eV": 0.1, "5.5 eV": 0.07, "6 eV": 0.14, "6.5 eV": 0.07, "7 eV": 0.07, "7.5 eV": 0.01, "8 eV": 0.0}}, "thermodynamics": {"method": "Our harmonic sums over the modes of cells 1 and 2, in r²SCAN without spin, by our plane-wave PAW DFT code, at constant volume and with no part for electrons or spins.", "known_error": "They weren't checked against measurements. They leave out anharmonicity, expansion, the glass transition and the configurational entropy.", "heat_capacity_j_per_g_k": {"100 K": 0.227, "150 K": 0.28, "200 K": 0.305, "250 K": 0.318, "300 K": 0.325, "400 K": 0.333, "500 K": 0.337, "600 K": 0.339}, "vibrational_entropy_at_300_k_j_per_k_and_mole_of_atoms": 35.6, "zero_point_energy_mev_per_atom": 29.3}, "notes_on_the_results": {"remarks": ["4 of the 6 melts showed Bragg peaks at first, and ended amorphous only when cooled again, faster."]}, "run_times": ["r²SCAN ground state and Kubo–Greenwood sums in our DFT code, 6 runs (98 to 105 atoms): 229 to 447 s each on 16 vCPUs (AMD EPYC).", "r²SCAN relaxation, perturbation theory and Allen–Feldman sums in our DFT code, 2 runs (98 to 105 atoms): 2,947 to 3,542 s each on 16 vCPUs (AMD EPYC)."]}